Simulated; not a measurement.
{"formula": "AgNbTe2", "space_group": "Cm", "property": "band gap", "method": {"name": "HSE06, without phonons or spin–orbit coupling, but for the values that name the coupling", "program": "dft", "known_error": "In our tests HSE06 closed several narrow gaps, of up to 0.3 eV, and an optical one of 0.75 eV. A zero can also be false where the real crystal has a lower symmetry."}, "notes": ["The calculation keeps the crystal's symmetry, so it could miss a gap that needs orbitals or charges to order, or atoms to pair.", "The remaining notes are on the crystal's structure and ground state.", "r²SCAN+rVV10 puts Cu's and Ag's filled d levels too high, so such a compound's gap is typically 0.6 to 1.1 eV too narrow, and can close."], "values": {"band_gap_eV": 0.0, "band_gap_with_spin_orbit_eV": 0.0}, "structure": {"cell": {"a": 16.88, "b": 3.675, "c": 6.677, "beta": 108.75}, "sites": [["Ag", "2a", 0, 0, 0], ["Ag", "2a", 0.0146, 0, 0.5909], ["Nb", "2a", 0.2376, 0, 0.6185], ["Nb", "2a", 0.7506, 0, 0.2671], ["Te", "2a", 0.1571, 0, 0.9513], ["Te", "2a", 0.3732, 0, 0.4751], ["Te", "2a", 0.6115, 0, 0.3986], ["Te", "2a", 0.8343, 0, 0.9412]], "relaxed_in": "r²SCAN+rVV10", "starting_structure": "a calculated one from the Alexandria database"}, "ground_state": {"method": "r²SCAN+rVV10", "program": "dft", "energy_above_hull_meV_per_atom": 93, "band_gap_eV": 0.0, "band_gap_with_spin_orbit_eV": 0.0, "magnetic_order": "none"}, "notes_on_the_results": {"notes": ["The valence and conduction bands overlap, by at least 0.37 eV.", "When HSE06 is made self-consistent with spin–orbit coupling, any gap is still under 0.05 eV."]}, "run_times": {"this_property": ["HSE06 single point with band energies (8 atoms, 80 k-points, bands at 3 k-points): 31 s on 16 vCPUs (AMD EPYC).", "HSE06 single point (8 atoms, 80 k-points): 16 s on 16 vCPUs (AMD EPYC).", "HSE06+SOC single point with band energies (8 atoms, 80 k-points, bands at 2 k-points): 2.7 min on 32 vCPUs (AMD EPYC).", "Together these used 98 vCPU-minutes."]}}